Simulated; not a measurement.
{"formula": "VPdAu", "space_group": "I4mm", "property": "orbital make-up of the electronic states", "method": {"name": "r²SCAN, with Löwdin's projections of the states", "program": "our DFT code", "known_error": "In our tests on 61 crystals, our DFT code and VASP agreed within 0.05 eV on a centre and 1 point on a share nine times in ten, but another choice of orbitals often changes a share by 10 to 60% of itself, and typically moves a centre by 0.1 eV, or by 0.3 for an early metal's d and 0.7 for a metal's p."}, "notes": ["Our DFT code projects the states on free atoms' orbitals, made orthogonal by Löwdin's method, and our own script averages over energy, so counts and shares are approximate.", "A shell's centre is the mean energy of the middle 80% of its filled states, over all its element's atoms, and its marks are the means around their 10% and 90% points. Its count includes its share of the bonds, so a formally empty shell has one too.", "Energies are from the Fermi level, and states are counted down to −12 eV, or −17 for V 3d. A shell may have gaps between its marks, so its centre is a mean and needn't be a level. Weight in a distant band can pull a mark far out, and the centre too.", "Densities of states are of both spins, and are converged to about 5%, except beside narrow peaks and in dips. Those at the Fermi level are averaged over about 0.1 eV, so beside a steep edge they take in its tail.", "The rest of the states lies in shells that aren't named, such as most elements' outer s, or in no orbital, as between the atoms. Most metals' empty p shells aren't projected on, so their neighbours' counts and shares take in part of that weight.", "These states are calculated without spin–orbit coupling, which would split Au 5d.", "The remaining notes are on the crystal's structure and ground state.", "r²SCAN can give a metal moments that are too large, or that the real one lacks, and can choose the wrong order.", "r²SCAN's large moments on V made several metals' volumes over 5% too large in our tests."], "caution": "The crystal's structure or ground state is in some doubt; see the notes after the results.", "structure": {"cell": {"a": 2.827, "c": 11.675}, "sites": [["V", "2a", 0, 0, 0], ["Pd", "2a", 0, 0, 0.3463], ["Au", "2a", 0, 0, 0.6663]], "relaxed_in": "r²SCAN", "starting_structure": "a calculated one from the Alexandria database"}, "values": {"filled_shells": {"V 3d": {"electrons_per_atom": 3.8, "centre_eV": -1.57, "lower_mark_eV": -4.6, "upper_mark_eV": -0.3}, "Pd 4d": {"electrons_per_atom": 9.3, "centre_eV": -3.07, "lower_mark_eV": -5.0, "upper_mark_eV": -1.4}, "Au 5d": {"electrons_per_atom": 9.6, "centre_eV": -4.93, "lower_mark_eV": -6.4, "upper_mark_eV": -2.7}}, "states_at_the_fermi_level_per_eV_per_atom": 0.42, "mean_states_per_eV_per_atom_in_ranges_from_the_fermi_level": {"−1.5 to 0 eV": 0.91, "−0.3 to 0 eV": 0.56, "0 to 0.3 eV": 0.46, "0 to 1.5 eV": 0.61}, "shares_at_the_fermi_level_percent": {"V 3d": 56, "Pd 4d": 15, "Au 5d": 7, "the rest": 22}, "states_at_the_fermi_level_per_eV_per_atom_of_its_element": {"V 3d": 0.71, "Pd 4d": 0.19, "Au 5d": 0.086}}, "ground_state": {"method": "r²SCAN", "program": "our DFT code", "energy_above_hull_meV_per_atom": 25, "magnetic_order": "antiferromagnetic"}, "notes_on_the_results": {"notes": ["Within 1.5 eV of the Fermi level the density of states, per eV and atom and averaged over about 0.1 eV, is highest (1.39) at −0.70 eV. It stays above half of that from −1.23 to −0.28 eV. Within 1.5 eV of the Fermi level it is lowest (0.38) at +0.05 eV.", "The remaining notes are on the crystal's structure and ground state.", "The crystal lies 25 meV per atom above another structure of this formula, one from Alexandria in space group C2/c.", "In its magnetic order, a distortion strains the crystal by up to 0.3%, which is averaged out in the structure that is given."]}, "run_times": {"this_property": ["Our DFT code, r²SCAN single point with density of states (6 atoms, 900 k-points, 4,624-point k-mesh for the density of states, spin-polarised): 69 s on 16 vCPUs (AMD EPYC)."]}}